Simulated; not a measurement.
{"material": "amorphous Al₀.₈Sc₀.₂O₀.₉₁N₀.₃₉ on GaN", "family": "amorphous insulators on GaN and silicon carbide", "design": {"channel": "GaN", "host": "Al", "guest": "Sc", "share": 0.2, "nitrogen": 0.3}, "what": "one periodic stack of amorphous Al₀.₈Sc₀.₂O₀.₉₁N₀.₃₉ and GaN(0001), with two interfaces", "formula": "Al48Ga120Sc12H18N146O60", "method": "Quenched from the melt with the learned potential PET-MAD, and partly relaxed in r²SCAN with the channel's inner planes held. The barriers use this stack's line-up, HSE06 edges for the channel, and dielectric-dependent PBE0 edges for the vibrating glass. The channel is two mirrored halves, whose backs are capped with hydrogen and face each other across a gap.", "check_against_measurements": {"summary": "Barriers for holes were compared with 18 photoemission values from three groups, mostly of simple oxides on GaN. A change of insulator within one group's values was 0.63 eV off, against 1.03 eV for predicting no change, but among the metal oxides alone it was hardly better than predicting no change. Barriers for electrons failed the same check (1.6 eV off, no better than no change), and oxynitrides, the interface's own dipole and the other properties are unchecked.", "properties": {"barrier for holes": {"bar": "missed, with an error in a change of 0.63 eV, where 0.5 was allowed and predicting no change gives 1.03", "least_change_taken_as_resolved": "0.65 eV"}}, "failed": {"barrier for electrons": "an error in a change of 1.63 eV, against a bar of 0.50 and 1.60 for predicting no change"}}, "known_limit": "Against 12 measured cases on GaN and SiC, ten of this method's conduction edges were within about 0.8 eV, as often high as low. MgO's was about 3 eV too low, and that of an oxide of Al and Ti 1.5 eV too high. So a change in the barrier for electrons between insulators was no better than predicting none.", "caveats": ["By our own rule, a cell is partly crystallised if its cations' strongest Bragg peak is over half a perfect crystal's. Glassy ones have 0.15 to 0.4 of it, and some lie between.", "The hybrid's gaps of these glasses can miss those of real films by about 2 eV either way. Silica's is 9.9 eV against a measured 8.9 (Afanas'ev and Stesmans, 2000), and MgO's barriers on GaN are 2.3 eV for holes and 0.1 for electrons, against a measured 1.2 and 2.8 (Supardan and colleagues, 2019)."], "against_photoemission": "This very pair wasn't compared. In the check's Al₂O₃ on GaN, the insulator's conduction edge over the channel's valence edge is 0.13 eV above the median of 3 series of measurements (whose values span 0.8 eV), and the barrier for holes is within 0.1 eV of the median of 2 series of measurements (whose values span 0.8 eV). Nitrogen moves the valence edge, and this design may miss by another amount.", "quench_ps": 13.8, "partly_crystallised": false, "strongest_bragg_peak_of_the_cations": 0.254, "barriers_ev": {"electrons": 1.331, "holes": 0.744}, "r2scan_gap_at_one_k_point_ev": 1.727, "largest_force_left_ev_angstrom": 0.12, "structure_from_learned_potential": {"lattice_angstrom": [[9.567, 5.524, 0.0], [-9.567, 5.524, 0.0], [0.0, 0.0, 46.964]], "sites_fractional": [["Ga", 0.9949, 0.5033, 0.5962], ["Ga", 0.1605, 0.8322, 0.5972], ["Ga", 0.9976, 0.0032, 0.5983], ["Ga", 0.165, 0.3358, 0.594], ["Ga", 0.3295, 0.6733, 0.5973], ["Ga", 0.3267, 0.1666, 0.5968], ["Ga", 0.4956, 0.5023, 0.5978], ["Ga", 0.6631, 0.8361, 0.5964], ["Ga", 0.4884, 0.0004, 0.596], ["Ga", 0.6607, 0.3327, 0.5978], ["Ga", 0.8271, 0.6671, 0.6029], ["Ga", 0.8242, 0.1668, 0.5964], ["N", 0.1614, 0.668, 0.5827], ["N", 0.3224, 0.0002, 0.5825], ["N", 0.1619, 0.1665, 0.583], ["N", 0.3315, 0.505, 0.5834], ["N", 0.4975, 0.8371, 0.5828], ["N", 0.4942, 0.3335, 0.5845], ["N", 0.6636, 0.6678, 0.5847], ["N", 0.8321, 0.0035, 0.5839], ["N", 0.6593, 0.1677, 0.5829], ["N", 0.8262, 0.5018, 0.585], ["N", 0.9923, 0.8327, 0.5856], ["N", 0.9948, 0.3342, 0.5837], ["Ga", 0.1665, 0.6671, 0.5417], ["Ga", 0.3317, 0.9997, 0.5416], ["Ga", 0.1659, 0.1655, 0.5417], ["Ga", 0.3342, 0.5015, 0.5419], ["Ga", 0.4999, 0.8337, 0.5418], ["Ga", 0.4994, 0.3333, 0.5424], ["Ga", 0.6672, 0.6666, 0.5429], ["Ga", 0.8336, 0.0005, 0.5422], ["Ga", 0.6657, 0.167, 0.5418], ["Ga", 0.832, 0.5009, 0.5429], ["Ga", 0.9984, 0.8326, 0.5433], ["Ga", 0.999, 0.3335, 0.5419], ["N", 0.0, 0.5, 0.5285], ["N", 0.1667, 0.8333, 0.5285], ["N", 0.0, 0.0, 0.5285], ["N", 0.1667, 0.3333, 0.5285], ["N", 0.3333, 0.6667, 0.5285], ["N", 0.3333, 0.1667, 0.5285], ["N", 0.5, 0.5, 0.5285], ["N", 0.6667, 0.8333, 0.5285], ["N", 0.5, 0.0, 0.5285], ["N", 0.6667, 0.3333, 0.5285], ["N", 0.8333, 0.6667, 0.5285], ["N", 0.8333, 0.1667, 0.5285], ["Ga", 0.0, 0.5, 0.4868], ["Ga", 0.1667, 0.8333, 0.4868], ["Ga", 0.0, 0.0, 0.4868], ["Ga", 0.1667, 0.3333, 0.4868], ["Ga", 0.3333, 0.6667, 0.4868], ["Ga", 0.3333, 0.1667, 0.4868], ["Ga", 0.5, 0.5, 0.4868], ["Ga", 0.6667, 0.8333, 0.4868], ["Ga", 0.5, 0.0, 0.4868], ["Ga", 0.6667, 0.3333, 0.4868], ["Ga", 0.8333, 0.6667, 0.4868], ["Ga", 0.8333, 0.1667, 0.4868], ["N", 0.1667, 0.6667, 0.4732], ["N", 0.3333, 1.0, 0.4732], ["N", 0.1667, 0.1667, 0.4732], ["N", 0.3333, 0.5, 0.4732], ["N", 0.5, 0.8333, 0.4732], ["N", 0.5, 0.3333, 0.4732], ["N", 0.6667, 0.6667, 0.4732], ["N", 0.8333, 1.0, 0.4732], ["N", 0.6667, 0.1667, 0.4732], ["N", 0.8333, 0.5, 0.4732], ["N", 0.0, 0.8333, 0.4732], ["N", 1.0, 0.3333, 0.4732], ["Ga", 0.1667, 0.6667, 0.4315], ["Ga", 0.3333, 1.0, 0.4315], ["Ga", 0.1667, 0.1667, 0.4315], ["Ga", 0.3333, 0.5, 0.4315], ["Ga", 0.5, 0.8333, 0.4315], ["Ga", 0.5, 0.3333, 0.4315], ["Ga", 0.6667, 0.6667, 0.4315], ["Ga", 0.8333, 1.0, 0.4315], ["Ga", 0.6667, 0.1667, 0.4315], ["Ga", 0.8333, 0.5, 0.4315], ["Ga", 0.0, 0.8333, 0.4315], ["Ga", 1.0, 0.3333, 0.4315], ["N", 0.0, 0.5, 0.4179], ["N", 0.1667, 0.8333, 0.4179], ["N", 0.0, 0.0, 0.4179], ["N", 0.1667, 0.3333, 0.4179], ["N", 0.3333, 0.6667, 0.4179], ["N", 0.3333, 0.1667, 0.4179], ["N", 0.5, 0.5, 0.4179], ["N", 0.6667, 0.8333, 0.4179], ["N", 0.5, 0.0, 0.4179], ["N", 0.6667, 0.3333, 0.4179], ["N", 0.8333, 0.6667, 0.4179], ["N", 0.8333, 0.1667, 0.4179], ["Ga", 0.0, 0.5, 0.3762], ["Ga", 0.1667, 0.8333, 0.3762], ["Ga", 0.0, 0.0, 0.3762], ["Ga", 0.1667, 0.3333, 0.3762], ["Ga", 0.3333, 0.6667, 0.3762], ["Ga", 0.3333, 0.1667, 0.3762], ["Ga", 0.5, 0.5, 0.3762], ["Ga", 0.6667, 0.8333, 0.3762], ["Ga", 0.5, 0.0, 0.3762], ["Ga", 0.6667, 0.3333, 0.3762], ["Ga", 0.8333, 0.6667, 0.3762], ["Ga", 0.8333, 0.1667, 0.3762], ["N", 0.1667, 0.6667, 0.3626], ["N", 0.3333, 1.0, 0.3626], ["N", 0.1667, 0.1667, 0.3626], ["N", 0.3333, 0.5, 0.3626], ["N", 0.5, 0.8333, 0.3626], ["N", 0.5, 0.3333, 0.3626], ["N", 0.6667, 0.6667, 0.3626], ["N", 0.8333, 1.0, 0.3626], ["N", 0.6667, 0.1667, 0.3626], ["N", 0.8333, 0.5, 0.3626], ["N", 0.0, 0.8333, 0.3626], ["N", 1.0, 0.3333, 0.3626], ["H", 0.3333, 1.0, 0.3409], ["H", 0.1667, 0.1667, 0.3409], ["H", 0.3333, 0.5, 0.3409], ["H", 0.5, 0.8333, 0.3409], ["H", 0.6667, 0.6667, 0.3409], ["H", 0.6667, 0.1667, 0.3409], ["H", 0.8333, 0.5, 0.3409], ["H", 0.0, 0.8333, 0.3409], ["H", 1.0, 0.3333, 0.3409], ["Ga", 0.002, 0.5052, 0.0009], ["Ga", 0.1692, 0.8301, 0.0009], ["Ga", 0.0028, 0.994, 0.9988], ["Ga", 0.1616, 0.331, 0.0016], ["Ga", 0.3391, 0.6629, 0.0032], ["Ga", 0.3363, 0.1649, 0.0077], ["Ga", 0.4984, 0.4918, 0.0009], ["Ga", 0.6718, 0.8386, 0.997], ["Ga", 0.5054, 0.9937, 1.0], ["Ga", 0.677, 0.3365, 0.0004], ["Ga", 0.8314, 0.6667, 0.9974], ["Ga", 0.8395, 0.1643, 0.9979], ["N", 0.172, 0.6655, 0.0151], ["N", 0.3394, 0.9994, 0.0144], ["N", 0.1672, 0.1638, 0.0132], ["N", 0.3338, 0.4921, 0.0151], ["N", 0.5052, 0.8307, 0.0147], ["N", 0.5057, 0.3298, 0.0146], ["N", 0.6641, 0.6641, 0.0118], ["N", 0.8409, 0.0012, 0.0133], ["N", 0.6718, 0.1652, 0.0118], ["N", 0.8364, 0.5055, 0.0142], ["N", 0.9995, 0.829, 0.0134], ["N", 0.9969, 0.3343, 0.0139], ["Ga", 0.1669, 0.6661, 0.0559], ["Ga", 0.3342, 0.9978, 0.0563], ["Ga", 0.1644, 0.1658, 0.056], ["Ga", 0.3335, 0.499, 0.056], ["Ga", 0.5016, 0.833, 0.0556], ["Ga", 0.5025, 0.3349, 0.0565], ["Ga", 0.6673, 0.6677, 0.0542], ["Ga", 0.8339, 0.9999, 0.0546], ["Ga", 0.6679, 0.1665, 0.0545], ["Ga", 0.8344, 0.502, 0.0554], ["Ga", 0.9991, 0.8323, 0.0549], ["Ga", 0.9984, 0.3333, 0.0553], ["N", 0.0, 0.5, 0.0689], ["N", 0.1667, 0.8333, 0.0689], ["N", 0.0, 0.0, 0.0689], ["N", 0.1667, 0.3333, 0.0689], ["N", 0.3333, 0.6667, 0.0689], ["N", 0.3333, 0.1667, 0.0689], ["N", 0.5, 0.5, 0.0689], ["N", 0.6667, 0.8333, 0.0689], ["N", 0.5, 0.0, 0.0689], ["N", 0.6667, 0.3333, 0.0689], ["N", 0.8333, 0.6667, 0.0689], ["N", 0.8333, 0.1667, 0.0689], ["Ga", 0.0, 0.5, 0.1106], ["Ga", 0.1667, 0.8333, 0.1106], ["Ga", 0.0, 0.0, 0.1106], ["Ga", 0.1667, 0.3333, 0.1106], ["Ga", 0.3333, 0.6667, 0.1106], ["Ga", 0.3333, 0.1667, 0.1106], ["Ga", 0.5, 0.5, 0.1106], ["Ga", 0.6667, 0.8333, 0.1106], ["Ga", 0.5, 0.0, 0.1106], ["Ga", 0.6667, 0.3333, 0.1106], ["Ga", 0.8333, 0.6667, 0.1106], ["Ga", 0.8333, 0.1667, 0.1106], ["N", 0.1667, 0.6667, 0.1242], ["N", 0.3333, 1.0, 0.1242], ["N", 0.1667, 0.1667, 0.1242], ["N", 0.3333, 0.5, 0.1242], ["N", 0.5, 0.8333, 0.1242], ["N", 0.5, 0.3333, 0.1242], ["N", 0.6667, 0.6667, 0.1242], ["N", 0.8333, 1.0, 0.1242], ["N", 0.6667, 0.1667, 0.1242], ["N", 0.8333, 0.5, 0.1242], ["N", 0.0, 0.8333, 0.1242], ["N", 1.0, 0.3333, 0.1242], ["Ga", 0.1667, 0.6667, 0.1659], ["Ga", 0.3333, 1.0, 0.1659], ["Ga", 0.1667, 0.1667, 0.1659], ["Ga", 0.3333, 0.5, 0.1659], ["Ga", 0.5, 0.8333, 0.1659], ["Ga", 0.5, 0.3333, 0.1659], ["Ga", 0.6667, 0.6667, 0.1659], ["Ga", 0.8333, 1.0, 0.1659], ["Ga", 0.6667, 0.1667, 0.1659], ["Ga", 0.8333, 0.5, 0.1659], ["Ga", 0.0, 0.8333, 0.1659], ["Ga", 1.0, 0.3333, 0.1659], ["N", 0.0, 0.5, 0.1795], ["N", 0.1667, 0.8333, 0.1795], ["N", 0.0, 0.0, 0.1795], ["N", 0.1667, 0.3333, 0.1795], ["N", 0.3333, 0.6667, 0.1795], ["N", 0.3333, 0.1667, 0.1795], ["N", 0.5, 0.5, 0.1795], ["N", 0.6667, 0.8333, 0.1795], ["N", 0.5, 0.0, 0.1795], ["N", 0.6667, 0.3333, 0.1795], ["N", 0.8333, 0.6667, 0.1795], ["N", 0.8333, 0.1667, 0.1795], ["Ga", 0.0, 0.5, 0.2212], ["Ga", 0.1667, 0.8333, 0.2212], ["Ga", 0.0, 0.0, 0.2212], ["Ga", 0.1667, 0.3333, 0.2212], ["Ga", 0.3333, 0.6667, 0.2212], ["Ga", 0.3333, 0.1667, 0.2212], ["Ga", 0.5, 0.5, 0.2212], ["Ga", 0.6667, 0.8333, 0.2212], ["Ga", 0.5, 0.0, 0.2212], ["Ga", 0.6667, 0.3333, 0.2212], ["Ga", 0.8333, 0.6667, 0.2212], ["Ga", 0.8333, 0.1667, 0.2212], ["N", 0.1667, 0.6667, 0.2348], ["N", 0.3333, 1.0, 0.2348], ["N", 0.1667, 0.1667, 0.2348], ["N", 0.3333, 0.5, 0.2348], ["N", 0.5, 0.8333, 0.2348], ["N", 0.5, 0.3333, 0.2348], ["N", 0.6667, 0.6667, 0.2348], ["N", 0.8333, 1.0, 0.2348], ["N", 0.6667, 0.1667, 0.2348], ["N", 0.8333, 0.5, 0.2348], ["N", 0.0, 0.8333, 0.2348], ["N", 1.0, 0.3333, 0.2348], ["H", 0.3333, 1.0, 0.2566], ["H", 0.1667, 0.1667, 0.2566], ["H", 0.3333, 0.5, 0.2566], ["H", 0.5, 0.8333, 0.2566], ["H", 0.6667, 0.6667, 0.2566], ["H", 0.6667, 0.1667, 0.2566], ["H", 0.8333, 0.5, 0.2566], ["H", 0.0, 0.8333, 0.2566], ["H", 1.0, 0.3333, 0.2566], ["O", 0.8959, 0.2839, 0.6904], ["Al", 0.3692, 0.1742, 0.7143], ["Al", 0.8946, 0.4223, 0.8127], ["O", 0.8111, 0.382, 0.736], ["Al", 0.161, 0.6561, 0.6543], ["O", 0.6743, 0.8622, 0.6358], ["N", 0.0074, 0.7324, 0.9098], ["O", 0.848, 0.7659, 0.6949], ["O", 0.6418, 0.7928, 0.7365], ["O", 0.8251, 0.686, 0.9568], ["O", 0.2847, 0.8022, 0.8243], ["N", 0.7932, 0.5031, 0.8068], ["N", 0.8469, 0.8956, 0.9092], ["Sc", 0.2819, 0.2408, 0.7788], ["Al", 0.4241, 0.9619, 0.8099], ["N", 0.5035, 0.3646, 0.7041], ["Al", 0.5281, 0.8502, 0.9347], ["O", 0.5074, 0.1589, 0.7295], ["Al", 0.1945, 0.4093, 0.7071], ["Sc", 0.8571, 0.5336, 0.9325], ["Sc", 0.6235, 0.4623, 0.6605], ["O", 0.4937, 0.5028, 0.8647], ["Al", 0.6382, 0.2448, 0.8451], ["O", 0.5011, 0.8529, 0.7971], ["O", 0.3549, 0.9822, 0.7795], ["O", 0.793, 0.4923, 0.6886], ["O", 0.0246, 0.1832, 0.9168], ["N", 0.4823, 0.1621, 0.9311], ["Al", 0.6457, 0.9469, 0.8197], ["O", 0.2238, 0.9813, 0.9163], ["Al", 0.6129, 0.4526, 0.7992], ["N", 0.1862, 0.8329, 0.962], ["N", 0.6042, 0.844, 0.8532], ["N", 0.8101, 0.6689, 0.6429], ["N", 0.6125, 0.0525, 0.6823], ["O", 0.3702, 0.5862, 0.8295], ["O", 0.8091, 0.1912, 0.6354], ["Al", 0.7804, 0.1069, 0.6972], ["Al", 0.8171, 0.6537, 0.8276], ["Al", 0.0671, 0.8687, 0.9395], ["Sc", 0.9427, 0.833, 0.8793], ["Al", 0.3004, 0.8334, 0.7584], ["O", 0.5398, 0.3204, 0.8297], ["Al", 0.0988, 0.9561, 0.7602], ["N", 0.0804, 0.6986, 0.6866], ["Sc", 0.8297, 0.8705, 0.6597], ["Al", 0.5733, 0.6609, 0.843], ["N", 0.0796, 0.4279, 0.7353], ["O", 0.9431, 0.1573, 0.7534], ["N", 0.5674, 0.7132, 0.9122], ["O", 0.2729, 0.2676, 0.828], ["N", 0.113, 0.3615, 0.8705], ["Al", 0.5426, 0.347, 0.9431], ["Al", 0.9029, 0.3037, 0.749], ["Al", 0.4685, 0.7209, 0.7196], ["Sc", 0.1759, 0.3999, 0.8272], ["N", 0.3663, 0.5288, 0.7313], ["O", 0.352, 0.9584, 0.8751], ["O", 0.2915, 0.0096, 0.689], ["O", 0.1374, 0.4981, 0.9246], ["O", 0.0068, 0.5392, 0.9619], ["Al", 0.3509, 0.7013, 0.8077], ["Al", 0.3121, 0.9985, 0.6501], ["O", 0.1675, 0.3241, 0.6338], ["O", 0.4853, 0.3876, 0.7714], ["Sc", 0.5154, 0.8624, 0.6557], ["Al", 0.2068, 0.8097, 0.8962], ["Al", 0.0015, 0.3183, 0.9364], ["O", 0.3423, 0.4502, 0.913], ["O", 0.7084, 0.0646, 0.7343], ["O", 0.0113, 0.9814, 0.9586], ["N", 0.9159, 0.9041, 0.7486], ["Al", 0.1898, 0.661, 0.9471], ["Sc", 0.3511, 0.5423, 0.6578], ["O", 0.3261, 0.6267, 0.9641], ["O", 0.2665, 0.6658, 0.7741], ["O", 0.9971, 0.7471, 0.8388], ["N", 0.3324, 0.6903, 0.6371], ["Sc", 0.039, 0.0997, 0.7196], ["O", 0.8662, 0.0136, 0.6923], ["Al", 0.5188, 0.9657, 0.8692], ["Al", 0.6825, 0.4065, 0.7194], ["Al", 0.6858, 0.8732, 0.8901], ["O", 0.6302, 0.4801, 0.9168], ["Al", 0.657, 0.1822, 0.9118], ["O", 0.6383, 0.6176, 0.8119], ["O", 0.8283, 0.3298, 0.8473], ["Al", 0.1625, 0.1797, 0.6529], ["O", 0.4468, 0.4265, 0.9626], ["Sc", 0.2581, 0.5632, 0.8917], ["O", 0.6437, 0.3169, 0.6385], ["Al", 0.2304, 0.5043, 0.7582], ["N", 0.4753, 0.0163, 0.6353], ["O", 0.4845, 0.4885, 0.6375], ["O", 0.0117, 0.1857, 0.8213], ["N", 0.2218, 0.1291, 0.7414], ["N", 0.3866, 0.8413, 0.7239], ["Al", 0.3538, 0.9593, 0.9422], ["O", 0.8767, 0.1699, 0.9589], ["O", 0.1506, 0.3403, 0.9627], ["O", 0.0638, 0.0478, 0.8642], ["N", 0.1644, 0.5046, 0.6785], ["O", 0.1502, 0.8363, 0.7437], ["Al", 0.1313, 0.2092, 0.8864], ["O", 0.0134, 0.5126, 0.6357], ["Al", 0.6416, 0.1589, 0.6497], ["O", 0.5719, 0.2111, 0.8799], ["O", 0.179, 0.8313, 0.637], ["O", 0.1288, 0.0365, 0.7959], ["Al", 0.7285, 0.7563, 0.9363], ["O", 0.3188, 0.2277, 0.8824], ["Al", 0.3804, 0.1151, 0.896], ["O", 0.211, 0.3796, 0.7838], ["Al", 0.9207, 0.161, 0.7909], ["O", 0.0744, 0.5261, 0.8212], ["Al", 0.9061, 0.6679, 0.6751], ["O", 0.4893, 0.9521, 0.9619], ["O", 0.0062, 0.0252, 0.639], ["Al", 0.7818, 0.7484, 0.7295], ["N", 0.6932, 0.873, 0.958], ["O", 0.6939, 0.3877, 0.9628], ["Al", 0.9386, 0.3457, 0.8775], ["Al", 0.1182, 0.6884, 0.8384], ["O", 0.4941, 0.7063, 0.6832], ["O", 0.6867, 0.5657, 0.7372], ["Al", 0.7734, 0.959, 0.7533], ["O", 0.8827, 0.2979, 0.7875], ["N", 0.577, 0.0651, 0.8327], ["Al", 0.5382, 0.0285, 0.7187], ["N", 0.1676, 0.2448, 0.6892], ["N", 0.3276, 0.7861, 0.9204], ["Al", 0.5203, 0.5368, 0.902], ["Al", 0.3123, 0.4664, 0.949], ["Al", 0.4135, 0.3288, 0.8523], ["O", 0.1615, 0.6619, 0.8725], ["Sc", 0.9851, 0.489, 0.7044], ["Al", 0.8943, 0.0303, 0.9392], ["N", 0.622, 0.9977, 0.9033], ["O", 0.7719, 0.9937, 0.7924], ["Sc", 0.0058, 0.3378, 0.6535], ["N", 0.8514, 0.3288, 0.9119], ["Al", 0.2153, 0.8409, 0.7075], ["Al", 0.1076, 0.1009, 0.8287], ["O", 0.7602, 0.7133, 0.8577], ["O", 0.2898, 0.1401, 0.6375], ["Al", 0.4964, 0.4688, 0.7353]]}, "structure_after_r2scan": {"lattice_angstrom": [[9.567, 5.524, 0.0], [-9.567, 5.524, 0.0], [0.0, 0.0, 46.964]], "sites_fractional": [["Ga", 0.9977, 0.5045, 0.5962], ["Ga", 0.1633, 0.8332, 0.5973], ["Ga", 0.0, 0.0039, 0.5982], ["Ga", 0.1676, 0.3367, 0.5942], ["Ga", 0.3322, 0.6744, 0.5976], ["Ga", 0.329, 0.1672, 0.5968], ["Ga", 0.4982, 0.5031, 0.5978], ["Ga", 0.666, 0.8371, 0.5964], ["Ga", 0.4913, 0.0015, 0.5961], ["Ga", 0.6628, 0.3334, 0.5979], ["Ga", 0.8295, 0.6678, 0.6028], ["Ga", 0.8271, 0.1679, 0.5963], ["N", 0.1642, 0.6694, 0.5827], ["N", 0.3251, 0.0012, 0.5825], ["N", 0.1644, 0.1675, 0.583], ["N", 0.3339, 0.5059, 0.5835], ["N", 0.5002, 0.8381, 0.583], ["N", 0.4965, 0.3343, 0.5845], ["N", 0.666, 0.6688, 0.5847], ["N", 0.8347, 0.0044, 0.5838], ["N", 0.6618, 0.1688, 0.5828], ["N", 0.8284, 0.5021, 0.585], ["N", 0.9952, 0.8338, 0.5855], ["N", 0.9976, 0.3354, 0.5836], ["Ga", 0.1669, 0.6674, 0.5419], ["Ga", 0.332, 0.9998, 0.5417], ["Ga", 0.1662, 0.1657, 0.5417], ["Ga", 0.3345, 0.5018, 0.5421], ["Ga", 0.5002, 0.8339, 0.542], ["Ga", 0.4997, 0.3334, 0.5425], ["Ga", 0.6675, 0.6669, 0.543], ["Ga", 0.8339, 0.0006, 0.5422], ["Ga", 0.6658, 0.1671, 0.5419], ["Ga", 0.8323, 0.501, 0.543], ["Ga", 0.9987, 0.8326, 0.5434], ["Ga", 0.9993, 0.3337, 0.5419], ["N", 0.0, 0.5, 0.5285], ["N", 0.1667, 0.8333, 0.5285], ["N", 0.0, 0.0, 0.5285], ["N", 0.1667, 0.3333, 0.5285], ["N", 0.3333, 0.6667, 0.5285], ["N", 0.3333, 0.1667, 0.5285], ["N", 0.5, 0.5, 0.5285], ["N", 0.6667, 0.8333, 0.5285], ["N", 0.5, 0.0, 0.5285], ["N", 0.6667, 0.3333, 0.5285], ["N", 0.8333, 0.6667, 0.5285], ["N", 0.8333, 0.1667, 0.5285], ["Ga", 0.0, 0.5, 0.4868], ["Ga", 0.1667, 0.8333, 0.4868], ["Ga", 0.0, 0.0, 0.4868], ["Ga", 0.1667, 0.3333, 0.4868], ["Ga", 0.3333, 0.6667, 0.4868], ["Ga", 0.3333, 0.1667, 0.4868], ["Ga", 0.5, 0.5, 0.4868], ["Ga", 0.6667, 0.8333, 0.4868], ["Ga", 0.5, 0.0, 0.4868], ["Ga", 0.6667, 0.3333, 0.4868], ["Ga", 0.8333, 0.6667, 0.4868], ["Ga", 0.8333, 0.1667, 0.4868], ["N", 0.1667, 0.6667, 0.4732], ["N", 0.3333, 1.0, 0.4732], ["N", 0.1667, 0.1667, 0.4732], ["N", 0.3333, 0.5, 0.4732], ["N", 0.5, 0.8333, 0.4732], ["N", 0.5, 0.3333, 0.4732], ["N", 0.6667, 0.6667, 0.4732], ["N", 0.8333, 1.0, 0.4732], ["N", 0.6667, 0.1667, 0.4732], ["N", 0.8333, 0.5, 0.4732], ["N", 0.0, 0.8333, 0.4732], ["N", 1.0, 0.3333, 0.4732], ["Ga", 0.1667, 0.6667, 0.4315], ["Ga", 0.3333, 1.0, 0.4315], ["Ga", 0.1667, 0.1667, 0.4315], ["Ga", 0.3333, 0.5, 0.4315], ["Ga", 0.5, 0.8333, 0.4315], ["Ga", 0.5, 0.3333, 0.4315], ["Ga", 0.6667, 0.6667, 0.4315], ["Ga", 0.8333, 1.0, 0.4315], ["Ga", 0.6667, 0.1667, 0.4315], ["Ga", 0.8333, 0.5, 0.4315], ["Ga", 0.0, 0.8333, 0.4315], ["Ga", 1.0, 0.3333, 0.4315], ["N", 0.0, 0.5, 0.4179], ["N", 0.1667, 0.8333, 0.4179], ["N", 0.0, 0.0, 0.4179], ["N", 0.1667, 0.3333, 0.4179], ["N", 0.3333, 0.6667, 0.4179], ["N", 0.3333, 0.1667, 0.4179], ["N", 0.5, 0.5, 0.4179], ["N", 0.6667, 0.8333, 0.4179], ["N", 0.5, 0.0, 0.4179], ["N", 0.6667, 0.3333, 0.4179], ["N", 0.8333, 0.6667, 0.4179], ["N", 0.8333, 0.1667, 0.4179], ["Ga", 0.0, 0.5, 0.3762], ["Ga", 0.1667, 0.8333, 0.3762], ["Ga", 0.0, 0.0, 0.3762], ["Ga", 0.1667, 0.3333, 0.3762], ["Ga", 0.3333, 0.6667, 0.3762], ["Ga", 0.3333, 0.1667, 0.3762], ["Ga", 0.5, 0.5, 0.3762], ["Ga", 0.6667, 0.8333, 0.3762], ["Ga", 0.5, 0.0, 0.3762], ["Ga", 0.6667, 0.3333, 0.3762], ["Ga", 0.8333, 0.6667, 0.3762], ["Ga", 0.8333, 0.1667, 0.3762], ["N", 0.1667, 0.6667, 0.3626], ["N", 0.3333, 1.0, 0.3626], ["N", 0.1667, 0.1667, 0.3626], ["N", 0.3333, 0.5, 0.3626], ["N", 0.5, 0.8333, 0.3626], ["N", 0.5, 0.3333, 0.3626], ["N", 0.6667, 0.6667, 0.3626], ["N", 0.8333, 1.0, 0.3626], ["N", 0.6667, 0.1667, 0.3626], ["N", 0.8333, 0.5, 0.3626], ["N", 0.0, 0.8333, 0.3626], ["N", 1.0, 0.3333, 0.3626], ["H", 0.3333, 1.0, 0.3409], ["H", 0.1667, 0.1667, 0.3409], ["H", 0.3333, 0.5, 0.3409], ["H", 0.5, 0.8333, 0.3409], ["H", 0.6667, 0.6667, 0.3409], ["H", 0.6667, 0.1667, 0.3409], ["H", 0.8333, 0.5, 0.3409], ["H", 0.0, 0.8333, 0.3409], ["H", 1.0, 0.3333, 0.3409], ["Ga", 0.0016, 0.5045, 0.0006], ["Ga", 0.1686, 0.8289, 0.0005], ["Ga", 0.0019, 0.9922, 0.9985], ["Ga", 0.1611, 0.3298, 0.0013], ["Ga", 0.3385, 0.6616, 0.0029], ["Ga", 0.3361, 0.1644, 0.0072], ["Ga", 0.498, 0.4904, 0.0007], ["Ga", 0.6713, 0.8379, 0.9967], ["Ga", 0.5045, 0.9923, 0.9996], ["Ga", 0.6765, 0.3352, 0.0002], ["Ga", 0.8302, 0.665, 0.9971], ["Ga", 0.8394, 0.1627, 0.9977], ["N", 0.1718, 0.6644, 0.015], ["N", 0.339, 0.9987, 0.0141], ["N", 0.1665, 0.1626, 0.0131], ["N", 0.3335, 0.4909, 0.0149], ["N", 0.5047, 0.8293, 0.0145], ["N", 0.5058, 0.3291, 0.0146], ["N", 0.6637, 0.6631, 0.0118], ["N", 0.8408, 0.0, 0.0133], ["N", 0.6715, 0.1638, 0.0117], ["N", 0.836, 0.5045, 0.014], ["N", 0.9987, 0.8274, 0.0133], ["N", 0.9968, 0.3336, 0.0137], ["Ga", 0.1669, 0.666, 0.0557], ["Ga", 0.3343, 0.9979, 0.056], ["Ga", 0.1643, 0.1656, 0.0557], ["Ga", 0.3335, 0.499, 0.0559], ["Ga", 0.5016, 0.8329, 0.0554], ["Ga", 0.5025, 0.3347, 0.0563], ["Ga", 0.6672, 0.6675, 0.054], ["Ga", 0.8339, 0.9999, 0.0545], ["Ga", 0.668, 0.1662, 0.0543], ["Ga", 0.8343, 0.5021, 0.0551], ["Ga", 0.9987, 0.832, 0.0547], ["Ga", 0.9984, 0.3333, 0.0551], ["N", 0.0, 0.5, 0.0689], ["N", 0.1667, 0.8333, 0.0689], ["N", 0.0, 0.0, 0.0689], ["N", 0.1667, 0.3333, 0.0689], ["N", 0.3333, 0.6667, 0.0689], ["N", 0.3333, 0.1667, 0.0689], ["N", 0.5, 0.5, 0.0689], ["N", 0.6667, 0.8333, 0.0689], ["N", 0.5, 0.0, 0.0689], ["N", 0.6667, 0.3333, 0.0689], ["N", 0.8333, 0.6667, 0.0689], ["N", 0.8333, 0.1667, 0.0689], ["Ga", 0.0, 0.5, 0.1106], ["Ga", 0.1667, 0.8333, 0.1106], ["Ga", 0.0, 0.0, 0.1106], ["Ga", 0.1667, 0.3333, 0.1106], ["Ga", 0.3333, 0.6667, 0.1106], ["Ga", 0.3333, 0.1667, 0.1106], ["Ga", 0.5, 0.5, 0.1106], ["Ga", 0.6667, 0.8333, 0.1106], ["Ga", 0.5, 0.0, 0.1106], ["Ga", 0.6667, 0.3333, 0.1106], ["Ga", 0.8333, 0.6667, 0.1106], ["Ga", 0.8333, 0.1667, 0.1106], ["N", 0.1667, 0.6667, 0.1242], ["N", 0.3333, 1.0, 0.1242], ["N", 0.1667, 0.1667, 0.1242], ["N", 0.3333, 0.5, 0.1242], ["N", 0.5, 0.8333, 0.1242], ["N", 0.5, 0.3333, 0.1242], ["N", 0.6667, 0.6667, 0.1242], ["N", 0.8333, 1.0, 0.1242], ["N", 0.6667, 0.1667, 0.1242], ["N", 0.8333, 0.5, 0.1242], ["N", 0.0, 0.8333, 0.1242], ["N", 1.0, 0.3333, 0.1242], ["Ga", 0.1667, 0.6667, 0.1659], ["Ga", 0.3333, 1.0, 0.1659], ["Ga", 0.1667, 0.1667, 0.1659], ["Ga", 0.3333, 0.5, 0.1659], ["Ga", 0.5, 0.8333, 0.1659], ["Ga", 0.5, 0.3333, 0.1659], ["Ga", 0.6667, 0.6667, 0.1659], ["Ga", 0.8333, 1.0, 0.1659], ["Ga", 0.6667, 0.1667, 0.1659], ["Ga", 0.8333, 0.5, 0.1659], ["Ga", 0.0, 0.8333, 0.1659], ["Ga", 1.0, 0.3333, 0.1659], ["N", 0.0, 0.5, 0.1795], ["N", 0.1667, 0.8333, 0.1795], ["N", 0.0, 0.0, 0.1795], ["N", 0.1667, 0.3333, 0.1795], ["N", 0.3333, 0.6667, 0.1795], ["N", 0.3333, 0.1667, 0.1795], ["N", 0.5, 0.5, 0.1795], ["N", 0.6667, 0.8333, 0.1795], ["N", 0.5, 0.0, 0.1795], ["N", 0.6667, 0.3333, 0.1795], ["N", 0.8333, 0.6667, 0.1795], ["N", 0.8333, 0.1667, 0.1795], ["Ga", 0.0, 0.5, 0.2212], ["Ga", 0.1667, 0.8333, 0.2212], ["Ga", 0.0, 0.0, 0.2212], ["Ga", 0.1667, 0.3333, 0.2212], ["Ga", 0.3333, 0.6667, 0.2212], ["Ga", 0.3333, 0.1667, 0.2212], ["Ga", 0.5, 0.5, 0.2212], ["Ga", 0.6667, 0.8333, 0.2212], ["Ga", 0.5, 0.0, 0.2212], ["Ga", 0.6667, 0.3333, 0.2212], ["Ga", 0.8333, 0.6667, 0.2212], ["Ga", 0.8333, 0.1667, 0.2212], ["N", 0.1667, 0.6667, 0.2348], ["N", 0.3333, 1.0, 0.2348], ["N", 0.1667, 0.1667, 0.2348], ["N", 0.3333, 0.5, 0.2348], ["N", 0.5, 0.8333, 0.2348], ["N", 0.5, 0.3333, 0.2348], ["N", 0.6667, 0.6667, 0.2348], ["N", 0.8333, 1.0, 0.2348], ["N", 0.6667, 0.1667, 0.2348], ["N", 0.8333, 0.5, 0.2348], ["N", 0.0, 0.8333, 0.2348], ["N", 1.0, 0.3333, 0.2348], ["H", 0.3333, 1.0, 0.2566], ["H", 0.1667, 0.1667, 0.2566], ["H", 0.3333, 0.5, 0.2566], ["H", 0.5, 0.8333, 0.2566], ["H", 0.6667, 0.6667, 0.2566], ["H", 0.6667, 0.1667, 0.2566], ["H", 0.8333, 0.5, 0.2566], ["H", 0.0, 0.8333, 0.2566], ["H", 1.0, 0.3333, 0.2566], ["O", 0.8977, 0.2849, 0.6894], ["Al", 0.374, 0.1794, 0.7136], ["Al", 0.8912, 0.4179, 0.8122], ["O", 0.8153, 0.3822, 0.7358], ["Al", 0.165, 0.6561, 0.6546], ["O", 0.6787, 0.8637, 0.6357], ["N", 0.0063, 0.727, 0.9097], ["O", 0.8485, 0.7622, 0.6947], ["O", 0.6486, 0.7983, 0.7362], ["O", 0.8197, 0.6802, 0.9566], ["O", 0.2755, 0.8002, 0.8227], ["N", 0.7904, 0.4997, 0.8067], ["N", 0.8458, 0.8918, 0.909], ["Sc", 0.2835, 0.2394, 0.7792], ["Al", 0.4219, 0.9598, 0.8097], ["N", 0.5032, 0.369, 0.7028], ["Al", 0.5266, 0.8472, 0.9341], ["O", 0.5273, 0.178, 0.7272], ["Al", 0.197, 0.408, 0.7068], ["Sc", 0.8571, 0.5294, 0.9322], ["Sc", 0.6244, 0.4621, 0.6611], ["O", 0.486, 0.4974, 0.8647], ["Al", 0.6346, 0.2402, 0.845], ["O", 0.4953, 0.8472, 0.7974], ["O", 0.3661, 0.9873, 0.7783], ["O", 0.7936, 0.4887, 0.6886], ["O", 0.0238, 0.1786, 0.9167], ["N", 0.4791, 0.1568, 0.9311], ["Al", 0.6411, 0.9401, 0.8196], ["O", 0.2218, 0.9757, 0.9156], ["Al", 0.6104, 0.4482, 0.7989], ["N", 0.1849, 0.8302, 0.9617], ["N", 0.6007, 0.8387, 0.8533], ["N", 0.8143, 0.6699, 0.6428], ["N", 0.6184, 0.0537, 0.6822], ["O", 0.3648, 0.5857, 0.83], ["O", 0.813, 0.1934, 0.635], ["Al", 0.7875, 0.1084, 0.6964], ["Al", 0.8095, 0.6459, 0.8282], ["Al", 0.0664, 0.8658, 0.939], ["Sc", 0.939, 0.8269, 0.8792], ["Al", 0.3063, 0.8348, 0.7582], ["O", 0.5342, 0.3136, 0.8294], ["Al", 0.1027, 0.9545, 0.7601], ["N", 0.0837, 0.6987, 0.6867], ["Sc", 0.8335, 0.8697, 0.6599], ["Al", 0.5657, 0.6554, 0.8431], ["N", 0.0765, 0.4136, 0.735], ["O", 0.9476, 0.1508, 0.755], ["N", 0.5661, 0.7093, 0.9124], ["O", 0.27, 0.2639, 0.828], ["N", 0.1089, 0.3564, 0.8704], ["Al", 0.5404, 0.3421, 0.9427], ["Al", 0.8954, 0.2904, 0.7485], ["Al", 0.474, 0.7242, 0.7198], ["Sc", 0.1739, 0.3969, 0.8267], ["N", 0.3682, 0.5312, 0.7308], ["O", 0.3516, 0.9554, 0.8747], ["O", 0.2979, 0.0124, 0.689], ["O", 0.1331, 0.4946, 0.9242], ["O", 0.0059, 0.539, 0.9618], ["Al", 0.3422, 0.6966, 0.8073], ["Al", 0.3167, 0.0004, 0.6501], ["O", 0.1714, 0.3249, 0.6337], ["O", 0.4851, 0.385, 0.7707], ["Sc", 0.5206, 0.8639, 0.6561], ["Al", 0.2078, 0.8073, 0.8957], ["Al", 0.0009, 0.314, 0.9359], ["O", 0.3397, 0.4474, 0.913], ["O", 0.7232, 0.0793, 0.7344], ["O", 0.0103, 0.9776, 0.9585], ["N", 0.9213, 0.9018, 0.7483], ["Al", 0.1884, 0.6582, 0.9465], ["Sc", 0.3565, 0.5442, 0.6585], ["O", 0.324, 0.6233, 0.964], ["O", 0.2641, 0.6633, 0.773], ["O", 0.9901, 0.7403, 0.8393], ["N", 0.3367, 0.6914, 0.6374], ["Sc", 0.0451, 0.1034, 0.7201], ["O", 0.8717, 0.0137, 0.6926], ["Al", 0.5176, 0.9601, 0.8688], ["Al", 0.6768, 0.393, 0.7194], ["Al", 0.6839, 0.868, 0.8898], ["O", 0.6255, 0.4725, 0.9161], ["Al", 0.6539, 0.1772, 0.9115], ["O", 0.6328, 0.6109, 0.8125], ["O", 0.8256, 0.325, 0.847], ["Al", 0.1656, 0.18, 0.6528], ["O", 0.4457, 0.4232, 0.9625], ["Sc", 0.2537, 0.557, 0.8911], ["O", 0.6455, 0.3177, 0.6385], ["Al", 0.2288, 0.5003, 0.7577], ["N", 0.4803, 0.0185, 0.6354], ["O", 0.4882, 0.4905, 0.6374], ["O", 0.0109, 0.1821, 0.8214], ["N", 0.2275, 0.129, 0.7412], ["N", 0.3954, 0.8483, 0.7235], ["Al", 0.3526, 0.9553, 0.9419], ["O", 0.8781, 0.1672, 0.9589], ["O", 0.1505, 0.3388, 0.9625], ["O", 0.0603, 0.0423, 0.8637], ["N", 0.1676, 0.5052, 0.6785], ["O", 0.156, 0.837, 0.7436], ["Al", 0.1275, 0.2034, 0.8859], ["O", 0.0194, 0.515, 0.6353], ["Al", 0.6471, 0.1614, 0.6498], ["O", 0.5697, 0.2086, 0.8799], ["O", 0.1845, 0.8334, 0.6369], ["O", 0.1313, 0.0326, 0.7959], ["Al", 0.7267, 0.7535, 0.9361], ["O", 0.3142, 0.2218, 0.8822], ["Al", 0.3789, 0.1117, 0.8957], ["O", 0.215, 0.3807, 0.7839], ["Al", 0.9154, 0.1559, 0.7918], ["O", 0.0717, 0.5223, 0.8207], ["Al", 0.9075, 0.6647, 0.6753], ["O", 0.4872, 0.9477, 0.9617], ["O", 0.0086, 0.0263, 0.6388], ["Al", 0.7857, 0.7465, 0.7297], ["N", 0.6938, 0.8725, 0.9577], ["O", 0.6917, 0.3832, 0.9625], ["Al", 0.934, 0.3401, 0.8771], ["Al", 0.1129, 0.6843, 0.838], ["O", 0.5011, 0.7096, 0.6833], ["O", 0.6874, 0.5637, 0.7369], ["Al", 0.7832, 0.9603, 0.7533], ["O", 0.8775, 0.2914, 0.7873], ["N", 0.5749, 0.0604, 0.8328], ["Al", 0.5482, 0.0363, 0.7187], ["N", 0.1699, 0.2437, 0.6891], ["N", 0.3272, 0.7836, 0.9202], ["Al", 0.5174, 0.5326, 0.9019], ["Al", 0.3122, 0.4646, 0.9489], ["Al", 0.41, 0.3239, 0.8522], ["O", 0.1636, 0.6614, 0.8718], ["Sc", 0.9855, 0.487, 0.7053], ["Al", 0.8932, 0.0266, 0.9389], ["N", 0.6204, 0.9938, 0.9029], ["O", 0.7684, 0.9875, 0.7924], ["Sc", 0.0107, 0.3405, 0.6534], ["N", 0.8486, 0.3241, 0.9118], ["Al", 0.22, 0.8429, 0.7075], ["Al", 0.1063, 0.0966, 0.8283], ["O", 0.7539, 0.7049, 0.8585], ["O", 0.2924, 0.1403, 0.6372], ["Al", 0.4988, 0.471, 0.7347]]}, "definitions": "The barrier for holes is the channel's valence edge less the insulator's, and that for electrons is the insulator's conduction edge less the channel's. By our own rule, the glass's valence edge passes over one filled level for every 20 anions, which in oxides usually puts it 0.2 to 0.7 eV under the highest, and with nitrogen can put it further. Its conduction edge passes over up to as many empty levels that are spread over fewer than ten atoms.", "run_times": ["r²SCAN and HSE06 on the channel's crystal (4 atoms): 11 s on 16 vCPUs (Intel Xeon).", "melt, quench and vibrations of the glass with PET-MAD, 6 runs (127 atoms): 2,726 to 3,466 s each on 4 vCPUs (AMD EPYC).", "r²SCAN relaxation of the glass in the DFT code, 6 runs (127 atoms): 170 to 368 s each on 16 vCPUs (Intel Xeon).", "levels of the glass in the DFT code, once with HSE06 and twice with dielectric-dependent PBE0, 6 runs (127 atoms): 301 to 495 s each on 16 vCPUs (Intel Xeon).", "melt and quench of the insulator on the channel with PET-MAD, 10 runs (314 atoms): 1,390 to 2,161 s each on 16 vCPUs (AMD EPYC).", "r²SCAN relaxation of the stack in the DFT code, 10 runs (404 atoms): 426 to 884 s each on 16 vCPUs (Intel Xeon)."]}